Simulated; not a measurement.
{"formula": "MgSiO3", "space_group": "R-3", "property": "point defect", "of": {"defect": "Cl on O's site"}, "method": {"name": "HSE06 supercell at one k-point, with the atoms held where r²SCAN left them after a search in PBEsol, and corrected for its size", "program": "VASP 6.6.1, with our DFT code for the band gap and the permittivities, and pydefect 0.10.1 for the correction"}, "notes": ["Charges from +1 to −1 were calculated, in a supercell of 80 atoms whose images lie 9.5 Å apart. There, at one mean-value k-point, away from Γ, VASP relaxed twelve defect structures with PBEsol, and then, with r²SCAN, the best at each charge that the defect held. A relaxation stops, often at its first step in the second functional, once it is predicted to gain under 4 meV more in the first or 8 meV in the second, and that gain is counted. One that runs out of steps may have up to 50 meV left. The size correction (after Kumagai and Oba) uses a static permittivity of 9.2 to 9.3 by axis.", "Only the nearest neighbours are listed, so longer bonds may be left out.", "The remaining notes are on the crystal's structure and ground state.", "The gap in r²SCAN is typically 20 to 30% too narrow, by our tests."], "caution": "Some of these results are doubtful; see the notes after them.", "structure": {"cell": {"a": 4.731, "c": 13.562}, "sites": [["Mg", "6c", 0, 0, 0.1404], ["Si", "6c", 0, 0, 0.3422], ["O", "18f", 0.0113, 0.3807, 0.9264]], "relaxed_in": "r²SCAN", "starting_structure": "a calculated one from the Materials Project"}, "values": {"host_band_gap_eV": 8.13, "stable_charges": [1, 0], "further_charges_may_be_stable": true, "transition_levels": [{"charges": "+1/0", "above_valence_band_eV": null, "below_conduction_band_eV": null}]}, "ground_state": {"method": "r²SCAN", "program": "our DFT code", "energy_above_hull_meV_per_atom": 109, "magnetic_order": "none"}, "notes_on_the_results": {"notes": ["VASP then ran HSE06 on two of the defect's structures and on the perfect cell, with the atoms held. Those are the states that were stable in r²SCAN or might become so, and the hybrid hasn't tested any other charge. The valence-band top is the perfect cell's highest level, moved by r²SCAN's step from its k-point to the true top, and the gap of 8.1 eV is HSE06's by our DFT code.", "As the Fermi level rises through the gap, the defect's charge goes from +1 to 0. (+1/0) isn't settled: at a charge of 0, the study in r²SCAN, with self-interaction taken out, traps its electron, and the hybrid binds it less than that study does, and by under 0.6 eV if at all, on a structure from that study. It isn't known whether the defect can turn negative.", "Counting from the valence-band top, the study from r²SCAN's energies, in the same gap, has (+1/0) at 6.74 eV. That study's energy at a charge of 0 isn't plain r²SCAN's, whose self-interaction tends to spread a carrier. The trapped electron's energy is taken from its orbital, as calculated in the same structure without that carrier. Not all of that study's levels are settled.", "At a charge of +1, it has 2 Si at 2.13 to 2.27 Å, 2 Mg at 2.22 to 2.32 Å and 1 O at 2.57 Å, where O had 2 Si at 1.76 to 1.83 Å, 2 Mg at 1.99 to 2.17 Å and 1 O at 2.32 Å, and lies 0.3 Å off the site.", "With self-interaction taken out, the study in r²SCAN traps an electron 1.39 eV from the conduction-band bottom, at a charge of 0. Methods can differ by half an eV or more on such a carrier, even on one structure.", "These further numbers aren't settled. A state at a charge of 0 isn't counted, since a carrier is bound less than in r²SCAN with its self-interaction taken out. If it is counted, then by HSE06's own states, at +1 and 0, (+1/0) lies 0.47 eV below the conduction-band bottom.", "No starting structure put a second electron into the first one's distortion, so a state with two may lie lower than any here, which would deepen its level or add one.", "HSE06 often makes so wide a gap too narrow, by a few tenths of an eV or, in the widest, by over 2 eV, so levels may lie further from one edge or both than is given, and one just inside the true gap may be missed.", "The remaining notes are on the crystal's structure and ground state.", "The crystal lies 109 meV per atom above another structure of this formula, a measured one (COD 1548551) in space group P2_1/c."], "on_the_method": {"known_error": "Twenty donors' levels were 0.13 eV from measured ones on average, but the eight deeper than 0.1 eV were 0.3 off and the worst 1.2."}}, "run_times": {"this_property": ["Our DFT code, r²SCAN single point (10 atoms, 100 k-points): 5 s on 4 vCPUs (AMD EPYC).", "Our DFT code, HSE06 single point with band energies (10 atoms, 4×4×4 k-mesh, bands at 1 k-point): 11 s on 16 vCPUs (AMD EPYC).", "Our DFT code, r²SCAN single point with band energies (10 atoms, 6×6×6 k-mesh, bands at 4 k-points): 7 s on 4 vCPUs (AMD EPYC).", "Our DFT code, r²SCAN DFPT Γ-point phonons, permittivity and Born charges with their ground state (10 atoms, 100 k-points, further k-points of its own for the field's response): 11 s on 16 vCPUs (AMD EPYC).", "pydefect, finite-size charge corrections, 20 runs: 2 to 3 s each on 4 vCPUs (AMD EPYC), summing to 43 s.", "Its runs, timed or not, include those on the perfect crystal, and the semilocal search for the defect's structures."]}}